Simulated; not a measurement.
{"formula": "CsNbSe3", "space_group": "Cmc2_1", "property": "effective masses", "method": {"name": "r²SCAN+rVV10 without spin–orbit coupling or phonons, as the bare bands' conductivity masses, averaged over each edge's carriers at 300 K", "program": "The DFT code and BoltzTraP2 26.3.1"}, "notes": ["A carrier's mass is the harmonic mean over directions.", "The distance to the next band is the least at one k-point, among the states within 0.1 eV of the edge.", "Coordinates of k are in the reciprocal axes of the conventional cell."], "caution": "Some of these results are doubtful; see the notes after them.", "structure": {"cell": {"a": 7.546, "b": 12.975, "c": 6.169}, "sites": [["Cs", "4a", 0, 0.1584, 0], ["Nb", "4a", 0, 0.4718, 0.22], ["Se", "4a", 0, 0.3457, 0.5256], ["Se", "8b", 0.2398, 0.4131, 0.9928]], "relaxed_in": "r²SCAN+rVV10", "starting_structure": "a calculated one from the Alexandria database"}, "values": {"electron_mass_mₑ": 1.1, "electron_masses_by_direction_mₑ": {"along c": 0.44, "along a": 3.3, "along b": 5.4}, "electron_density_of_states_mass_mₑ": 2.0, "effective_density_of_conduction_states_at_300_K_per_cm3": 6.8e+19, "conduction_bottom_at": "Γ", "distance_to_the_next_conduction_band_eV": 0.79, "hole_mass_mₑ": 0.83, "hole_masses_by_direction_mₑ": {"along b": 0.81, "along c": 0.81, "along a": 0.88}, "hole_density_of_states_mass_mₑ": 0.8, "effective_density_of_valence_states_at_300_K_per_cm3": 1.8e+19, "valence_top_at": "Γ", "distance_to_the_next_valence_band_eV": 0.62}, "ground_state": {"method": "r²SCAN+rVV10", "program": "dft", "energy_above_hull_meV_per_atom": 0, "magnetic_order": "none"}, "notes_on_the_results": {"notes": ["With spin–orbit coupling the conduction bottom is at a point near k = (0, 0.17, 0), so the electrons' masses may differ from these.", "The gap of these bands, 0.16 eV, is well under HSE06's with spin–orbit coupling, 0.53, so their edges may be other states than the real ones, or have other shapes.", "The remaining notes are on the crystal's structure and ground state.", "In r²SCAN+rVV10, a gap as narrow as this crystal's is often half the real one, or less."], "on_the_method": {"known_error": "These bands' gap is far from HSE06's, which our tests don't cover, and a light band's mass can then be off by a factor of two or more."}}, "run_times": {"this_property": ["r²SCAN+rVV10 single point with band energies, 5 runs (10 atoms, 80 k-points): from 11 s (bands at 45 k-points) to 28 s (bands at 320 k-points) on 16 vCPUs, summing to 1.8 min.", "BoltzTraP2, band interpolation and Boltzmann transport (10 atoms, 3 bands, 428 irreducible k-points): 4 s on 4 vCPUs (AMD EPYC).", "Together these used 29 vCPU-minutes."]}}